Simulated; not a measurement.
{"subject": "Segregation of H as an interstitial, at charge 0, to the Σ5 (310)[001] symmetric tilt boundary of Si (diamond)", "series": ["Guests as interstitials at the Σ5 (310)[001] symmetric tilt boundary of Si (diamond), in which the guest or its charge changes", "H as an interstitial, at charge 0, at the grain boundaries of Si (diamond), in which the boundary changes"], "method": "Plane-wave PAW r²SCAN, at a cutoff of 510 eV, with no spin–orbit coupling, zero-point energy or entropy. The periodic cell has 144 sites and one guest for every 0.94 nm² of the boundary, 10.2 Å from its images. Its size is fixed, and its second boundary is 15.6 Å away. The learned potential PET-MAD proposed forms at the boundary from 97 starts. r²SCAN relaxed 9 of those forms, mostly the likeliest to be lowest, and then 9 distortions of its lowest. The perfect crystal, in a cell of 216 sites, was searched likewise. Throughout, the perfect crystal included, the guest is an added atom. It may prefer another sort of site, which isn't compared here. A guest beside a vacancy wasn't tried, and a large one may lie lower there. Relaxations ran to 0.015 eV/Å, looser than the program's default, on 6 k-points with a Gaussian smearing of 0.01 eV. Each energy is a single point, with a search for lower electronic states, extrapolated to no smearing. The other cells' meshes are about as dense. The other methods are such single points on r²SCAN's lowest structures, scaled to their own volume of Si: HSE06 (480 eV, lengths × 0.999), DD-PBE0 (480 eV, lengths × 1.0024) and PBEsol (480 eV, lengths × 0.9978). DD-PBE0 is the dielectric-dependent hybrid, with 8.5% of exact exchange, from r²SCAN's ε∞ of the crystal. The hybrids' search is the program's lighter one, without its test of stability. Levels are one-electron energies, averaged over the k-points and counted from the perfect crystal's valence edge in the same method. Up to four near the gap are listed, if they lie in it or have a fifth of their weight near the guest. Neighbours are an element's atoms up to 1.25 times as far as its nearest. A Bader charge is left out where the program warned that the basins are ill-defined. A segregation energy is a form's energy less that of the guest's lowest form in the perfect crystal, so a negative one means that the boundary binds it. Whether the guest would dissolve or precipitate isn't tested.", "known_errors": "In our tests on 11 cases in semiconductors, twice the area moved the lowest segregation energy by 0.02 eV on average (5% of the mean size, and at most 0.15 eV). Harder searches on other potentials found a form over 0.05 eV lower, in the bulk or at the boundary, in none of 20 random cases.", "lab_check": "Too few measurements could be compared to pass or fail our segregation energies in semiconductors. The mean error of r²SCAN was 0.62 eV for 3 enthalpies in polycrystalline Si (52% of their size, with all of ours too weakly bound). The median of three of our higher-energy boundaries stood for a polycrystal.", "clean_boundary": {"method": "r²SCAN", "crystal": "diamond", "sigma": 5, "disorientation_deg": 36.87, "energy_J_m2": 0.403, "excess_volume_A": 0.14, "work_of_separation_J_m2": 2.89, "roomiest_hole_radius_A": 2.53, "roomiest_hole_radius_in_the_bulk_A": 2.36, "repeat_in_coincidence_cells": 1, "found_by": "A search of 964 trials on interatomic potentials, ranked by the learned PET-MAD, varied the grains' slide, the boundary's number of atoms and its repeat, at the crystal's composition. r²SCAN relaxed the lowest candidates, and this is the lowest of those that ended soundly, or the simplest that ties with it."}, "gap_of_the_perfect_crystal_eV": {"r²SCAN": 0.77, "HSE06": 1.14, "DD-PBE0": 0.99, "PBEsol": 0.47}, "in_the_perfect_crystal": [{"form": "interstitial", "r²SCAN": {"nearest_site_of_the_clean_cell_A": 1.18, "guest_to_neighbours_A": {"Si": [1.62, 1.62]}, "guest_Voronoi_volume_A3": 18.7, "largest_move_of_the_host_A": 0.44, "guest_Hirshfeld_moment_muB": 0.02, "cell_moment_muB": 1.0, "levels": [{"eV": 0.7, "filling": 1.0, "share_on_the_guest": 0.07, "share_within_3.2_A": 0.43}]}, "HSE06": {"guest_Hirshfeld_moment_muB": 0.02, "levels": [{"eV": 0.95, "filling": 1.0, "share_on_the_guest": 0.07, "share_within_3.2_A": 0.46}]}, "DD-PBE0": {"guest_Hirshfeld_moment_muB": 0.02}, "PBEsol": {"guest_Hirshfeld_moment_muB": 0.01}}, {"form": "interstitial", "r²SCAN": {"nearest_site_of_the_clean_cell_A": 1.79, "guest_to_neighbours_A": {"Si": [1.63]}, "guest_Voronoi_volume_A3": 14.3, "largest_move_of_the_host_A": 0.15, "guest_Bader_charge_e": -0.44, "guest_Hirshfeld_moment_muB": 0.18, "cell_moment_muB": 1.0, "levels": [{"eV": 0.33, "filling": 0.0, "share_on_the_guest": 0.18, "share_within_3.2_A": 0.42}], "above_the_lowest_eV": 0.21}}], "at_the_boundary": [{"form": "interstitial, 0.6 Å from the plane", "such_places_per_nm2": 4.27, "r²SCAN": {"nearest_site_of_the_clean_cell_A": 1.21, "guest_to_neighbours_A": {"Si": [1.61, 1.81]}, "guest_Voronoi_volume_A3": 19.0, "largest_move_of_the_host_A": 0.58, "guest_Bader_charge_e": -0.63, "guest_Hirshfeld_moment_muB": 0.02, "cell_moment_muB": 1.0, "levels": [{"eV": 0.58, "filling": 1.0, "share_on_the_guest": 0.09, "share_within_3.2_A": 0.54}, {"eV": 1.0, "filling": 0.0, "share_on_the_guest": 0.04, "share_within_3.2_A": 0.26}], "segregation_energy_eV": -0.52}, "HSE06": {"guest_Hirshfeld_moment_muB": 0.03, "levels": [{"eV": 0.75, "filling": 1.0, "share_on_the_guest": 0.09, "share_within_3.2_A": 0.56}, {"eV": 1.38, "filling": 0.0, "share_on_the_guest": 0.04, "share_within_3.2_A": 0.25}]}, "DD-PBE0": {"guest_Hirshfeld_moment_muB": 0.03}, "PBEsol": {"guest_Hirshfeld_moment_muB": 0.0}}, {"form": "interstitial, 1.6 Å from the plane", "such_places_per_nm2": 4.27, "r²SCAN": {"nearest_site_of_the_clean_cell_A": 1.31, "guest_to_neighbours_A": {"Si": [1.52]}, "guest_Voronoi_volume_A3": 18.0, "largest_move_of_the_host_A": 0.66, "guest_Hirshfeld_moment_muB": 0.02, "cell_moment_muB": 1.0, "levels": [{"eV": 0.36, "filling": 1.0, "share_on_the_guest": 0.07, "share_within_3.2_A": 0.52}, {"eV": 0.96, "filling": 0.0, "share_on_the_guest": 0.03, "share_within_3.2_A": 0.27}], "segregation_energy_eV": -0.28}}, {"form": "interstitial, 0.9 Å from the plane", "such_places_per_nm2": 4.27, "r²SCAN": {"nearest_site_of_the_clean_cell_A": 1.27, "guest_to_neighbours_A": {"Si": [1.54, 1.88]}, "guest_Voronoi_volume_A3": 18.3, "largest_move_of_the_host_A": 0.64, "guest_Bader_charge_e": -0.67, "guest_Hirshfeld_moment_muB": 0.02, "cell_moment_muB": 1.0, "levels": [{"eV": 0.53, "filling": 1.0, "share_on_the_guest": 0.07, "share_within_3.2_A": 0.49}, {"eV": 1.01, "filling": 0.0, "share_on_the_guest": 0.03, "share_within_3.2_A": 0.21}], "segregation_energy_eV": -0.24}}, {"form": "interstitial, 1.3 Å from the plane", "such_places_per_nm2": 4.27, "r²SCAN": {"nearest_site_of_the_clean_cell_A": 1.19, "guest_to_neighbours_A": {"Si": [1.59, 1.76]}, "guest_Voronoi_volume_A3": 18.9, "largest_move_of_the_host_A": 0.57, "guest_Hirshfeld_moment_muB": 0.02, "cell_moment_muB": 1.0, "levels": [{"eV": 0.6, "filling": 1.0, "share_on_the_guest": 0.08, "share_within_3.2_A": 0.53}, {"eV": 1.0, "filling": 0.0, "share_on_the_guest": 0.03, "share_within_3.2_A": 0.26}], "segregation_energy_eV": -0.24}}, {"form": "interstitial, 3.8 Å from the plane", "such_places_per_nm2": 4.27, "r²SCAN": {"nearest_site_of_the_clean_cell_A": 1.19, "guest_to_neighbours_A": {"Si": [1.62, 1.69]}, "guest_Voronoi_volume_A3": 18.2, "largest_move_of_the_host_A": 0.5, "guest_Hirshfeld_moment_muB": 0.02, "cell_moment_muB": 1.0, "levels": [{"eV": 0.69, "filling": 1.0, "share_on_the_guest": 0.09, "share_within_3.2_A": 0.52}, {"eV": 1.01, "filling": 0.0, "share_on_the_guest": 0.03, "share_within_3.2_A": 0.24}], "segregation_energy_eV": -0.18}}, {"form": "interstitial, 3.3 Å from the plane", "such_places_per_nm2": 4.27, "r²SCAN": {"nearest_site_of_the_clean_cell_A": 1.2, "guest_to_neighbours_A": {"Si": [1.64, 1.67]}, "guest_Voronoi_volume_A3": 19.9, "largest_move_of_the_host_A": 0.45, "guest_Hirshfeld_moment_muB": 0.03, "cell_moment_muB": 1.0, "levels": [{"eV": 0.65, "filling": 1.0, "share_on_the_guest": 0.09, "share_within_3.2_A": 0.49}, {"eV": 1.0, "filling": 0.0, "share_on_the_guest": 0.04, "share_within_3.2_A": 0.22}], "segregation_energy_eV": -0.18}}], "lowest_form": {"segregation_energy_eV": {"r²SCAN": -0.52, "HSE06": -0.53, "DD-PBE0": -0.48, "PBEsol": -0.4}, "agreement": "The methods agree on the sign. In r²SCAN, HSE06, DD-PBE0 and PBEsol the boundary binds the guest. They span 0.13 eV, or 25% of the largest."}, "structure": {"about": "The lowest form at the boundary, relaxed in r²SCAN, in Å, from the guest outwards. The boundary is normal to z.", "cell": [[5.444, 8.608, 0.0], [-5.444, 8.608, 0.0], [0.0, 0.0, 31.271]], "atoms": "H 0.00 0.00 0.00; Si -1.18 1.02 -0.38; Si 1.33 -1.17 0.35; Si -0.10 -2.87 -0.35; Si 0.01 2.29 -1.97; Si 2.78 -0.41 -1.28; Si -2.14 1.55 1.65; Si -2.82 -0.35 -1.30; Si 2.04 -0.31 2.39; Si 1.36 0.56 -2.90; Si -1.45 -2.07 -2.09; Si -0.02 -1.18 -3.74; Si 3.39 1.50 1.62; Si -1.29 -3.51 1.56; Si -0.70 2.19 3.36; Si 0.62 0.43 4.14; Si -3.51 -0.28 2.33; Si 2.36 3.53 1.03; Si 1.33 4.04 -1.06; Si -2.20 -2.06 3.20; Si -4.55 -0.77 0.25; Si 4.56 0.78 -0.28; Si 0.56 3.95 2.52; Si -3.12 3.60 1.04; Si 1.32 -4.63 -1.07; Si -1.37 3.07 -3.73; Si 4.03 -2.14 -2.16; Si 3.32 -2.08 3.26; Si -4.11 0.56 -3.00; Si -0.79 -1.26 4.95; Si 0.55 -4.63 2.55; Si -1.28 5.11 1.55; Si 2.66 -3.86 -2.88; Si -2.77 -3.84 -2.86; Si 2.72 1.37 -4.63; Si -2.71 1.37 -4.67; Si 1.32 -2.94 -4.59; Si -1.36 -0.37 -5.49; Si -0.10 5.80 -0.35; Si 1.91 -3.73 4.23; Si -2.13 3.11 5.01; Si 1.96 1.35 5.85; Si -4.83 0.44 4.16; Si 0.55 -2.93 5.94; Si 0.02 -6.40 -1.95; Si 1.90 4.88 4.21; Si -0.03 3.95 -5.47; Si 3.30 3.12 5.00; Si -1.38 -5.55 -3.69; Si 4.06 -0.36 -5.50; Si 1.35 2.24 -6.34; Si -3.47 1.36 5.85; Si -2.12 -0.36 6.71; Si -0.04 -4.67 -5.45; Si 2.69 -2.10 -6.31; Si -2.73 -2.10 -6.32; Si 0.01 0.50 -7.19; Si -0.70 -6.41 3.38; Si 1.35 5.65 -4.61; Si 3.32 -0.36 6.72; Si -0.79 3.93 6.75; Si 0.59 2.20 7.57; Si 1.94 -2.06 7.62; Si 0.58 5.67 5.95; Si -0.79 -4.67 6.75; Si 1.35 -1.25 -8.04; Si -1.38 -3.80 -7.20; Si -0.02 7.39 -3.80; Si -0.76 0.50 8.46; Si -3.49 -2.06 7.63; Si -1.39 4.82 -7.20; Si -0.75 7.34 5.01; Si 2.70 3.10 -8.07; Si -2.74 3.11 -8.08; Si 1.35 -6.36 -6.35; Si -1.36 1.38 -8.89; Si -4.09 -1.24 -8.03; Si -0.03 -2.94 -8.94; Si 0.59 -1.20 9.35; Si -2.15 -3.81 8.47; Si 4.68 0.50 8.46; Si 4.09 1.37 -8.90; Si 0.59 -6.40 7.57; Si -2.16 4.80 8.45; Si 1.94 3.06 9.30; Si -2.70 -0.37 -9.72; Si 2.74 -0.37 -9.72; Si -3.50 3.06 9.30; Si -2.12 1.37 10.20; Si -0.03 5.68 -8.94; Si -0.79 -2.93 10.17; Si 1.33 3.95 -9.79; Si 3.33 1.37 10.20; Si 0.00 -8.10 -7.19; Si -0.01 2.20 -10.64; Si 1.33 -4.66 -9.80; Si -1.37 -2.04 -10.69; Si 1.97 -0.35 11.06; Si 1.39 0.43 -11.44; Si -3.48 -0.35 11.06; Si 4.08 -2.04 -10.69; Si -0.79 5.68 10.16; Si 0.55 3.93 10.98; Si 0.59 7.41 9.34; Si 0.56 -4.68 10.99; Si -4.06 0.43 -11.44; Si -0.79 2.26 11.95; Si -2.14 -2.11 11.90; Si 2.67 -3.74 -11.50; Si -2.78 -3.74 -11.49; Si -0.01 -6.41 -10.64; Si 0.03 -1.22 -12.45; Si 3.31 -2.11 11.90; Si -1.45 3.13 -12.26; Si 0.62 0.57 12.76; Si 1.91 -3.87 12.70; Si 2.72 1.37 -13.12; Si -2.73 1.37 -13.12; Si -1.45 -5.48 -12.27; Si -0.78 -6.34 11.96; Si -0.70 -1.18 13.53; Si -4.82 0.57 12.76; Si 1.91 4.74 12.70; Si 1.34 -3.01 -13.31; Si -0.89 0.23 -14.10; Si -2.18 3.08 13.71; Si 3.27 3.08 13.71; Si 0.03 7.39 -12.45; Si 1.34 5.59 -13.31; Si -0.09 3.82 -14.02; Si 0.58 -2.93 14.38; Si 0.92 1.78 -14.62; Si 1.96 1.29 14.58; Si -0.09 -4.79 -14.02; Si 4.56 0.23 -14.10; Si -3.49 1.29 14.58; Si -2.06 -0.49 15.28; Si -0.70 7.43 13.53; Si 0.58 5.68 14.38; Si 3.39 -0.49 15.28; Si 2.38 -2.53 -15.39; Si -3.07 -2.53 -15.39; Si -1.26 -4.08 15.36; Si -1.26 4.53 15.36; Si 0.92 -6.83 -14.62"}, "run_times": ["relaxations with the learned potential PET-MAD, which propose the guest's sites, 2 runs (144 to 216 atoms): 301 to 427 s each on 16 vCPUs (AMD EPYC).", "r²SCAN relaxation, 18 runs (144 to 216 atoms): 116 to 698 s each on 8 vCPUs (AMD EPYC, AMD EPYC 9755, Intel Xeon).", "r²SCAN relaxation, 12 runs (145 to 217 atoms): 283 to 3,242 s each on 16 vCPUs (AMD EPYC, Intel Xeon, Intel Xeon 6975P-C).", "r²SCAN relaxation, 14 runs (145 to 217 atoms): 28 to 50 s each on one H100.", "r²SCAN single point, with a search for lower electronic states, in the DFT code (216 atoms): 274 s on 16 vCPUs (AMD EPYC).", "r²SCAN single point, with a search for lower electronic states, in the DFT code, 8 runs (145 to 217 atoms): 27 to 34 s each on one H100.", "r²SCAN band edges of the perfect crystal (2 atoms): 3 s on 16 vCPUs (AMD EPYC).", "HSE06 stresses of the perfect crystal, for its lattice, in the DFT code (2 atoms): 7 s on 16 vCPUs (AMD EPYC).", "HSE06 single point, with a search for lower electronic states, in the DFT code, 4 runs (144 to 217 atoms): 38 to 52 s each on one H100.", "HSE06 band edges of the perfect crystal (2 atoms): 5 s on 16 vCPUs (AMD EPYC).", "r²SCAN electronic permittivity of the perfect crystal (2 atoms): 3 s on 16 vCPUs (AMD EPYC).", "DD-PBE0 stresses of the perfect crystal, for its lattice, in the DFT code (2 atoms): 12 s on 16 vCPUs (AMD EPYC).", "DD-PBE0 single point, with a search for lower electronic states, in the DFT code, 4 runs (144 to 217 atoms): 31 to 66 s each on one H100.", "DD-PBE0 band edges of the perfect crystal (2 atoms): 6 s on 16 vCPUs (AMD EPYC).", "PBEsol stresses of the perfect crystal, for its lattice, in the DFT code (2 atoms): 3 s on 16 vCPUs (AMD EPYC).", "PBEsol single point, with a search for lower electronic states, in the DFT code, 3 runs (144 to 217 atoms): 12 to 26 s each on one H100.", "PBEsol band edges of the perfect crystal (2 atoms): 3 s on 16 vCPUs (AMD EPYC).", "r²SCAN relaxation, in which at least one calculation stopped for want of memory, 18 runs: 179 to 941 s each on 8 vCPUs (AMD EPYC, Intel Xeon).", "r²SCAN single point, with a search for lower electronic states, in the DFT code (144 atoms): 16 s on one H200.", "PBEsol single point, with a search for lower electronic states, in the DFT code (145 atoms): 419 s on 8 vCPUs (AMD EPYC).", "PBEsol single point, with a search for lower electronic states, in the DFT code, in which at least one calculation stopped for want of memory: 245 s on 8 vCPUs (AMD EPYC)."]}